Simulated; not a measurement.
{"formula": "Ca3GaP3", "space_group": "Pnma", "property": "orbital make-up of the electronic states", "method": {"name": "r²SCAN, with Löwdin's projections of the states", "program": "our DFT code", "known_error": "In our tests on 61 crystals, our DFT code and VASP agreed within 0.05 eV on a centre and 1 point on a share nine times in ten, but another choice of orbitals often changes a share by 10 to 60% of itself, and typically moves a centre by 0.1 eV, or by 0.3 for an early metal's d and 0.7 for a metal's p."}, "notes": ["Our DFT code projects the states on free atoms' orbitals, made orthogonal by Löwdin's method, and our own script averages over energy, so counts and shares are approximate.", "A shell's centre is the mean energy of the middle 80% of its filled states, over all its element's atoms, and its marks are the means around their 10% and 90% points. Its count includes its share of the bonds, so a formally empty shell has one too.", "Energies are from the valence-band top, and states are counted down to −17 eV. A shell may have gaps between its marks, so its centre is a mean and needn't be a level. Weight in a distant band can pull a mark far out, and the centre too.", "The shares of the highest filled and the lowest empty state are means over any states that are degenerate with them. Those within 0.3 eV can differ, since a flatter band nearby can outweigh that state.", "The rest of the states lies in shells that aren't named, such as most elements' outer s, or in no orbital, as between the atoms. Most metals' empty p shells aren't projected on, so their neighbours' counts and shares take in part of that weight.", "The empty d shell of Ca is projected on for the shares, and not for the counts.", "The d shell of Ca is wide enough to take in part of the neighbours' states, so its weight in the filled states can be too high."], "caution": "The crystal's structure or ground state is in some doubt; see the notes after the results.", "structure": {"cell": {"a": 11.97, "b": 4.07, "c": 13.068}, "sites": [["Ca", "4c", 0.0692, 0.25, 0.1063], ["Ca", "4c", 0.2738, 0.25, 0.2881], ["Ca", "4c", 0.3549, 0.25, 0.0003], ["Ga", "4c", 0.0594, 0.25, 0.7024], ["P", "4c", 0.042, 0.25, 0.3503], ["P", "4c", 0.1005, 0.25, 0.8838], ["P", "4c", 0.2431, 0.25, 0.6251]], "relaxed_in": "r²SCAN", "starting_structure": "a calculated one from the Alexandria database"}, "values": {"filled_shells": {"Ga 4s": {"electrons_per_atom": 1.1, "centre_eV": -7.53, "lower_mark_eV": -11.2, "upper_mark_eV": -4.9}, "Ga 4p": {"electrons_per_atom": 2.1, "centre_eV": null, "lower_mark_eV": null, "upper_mark_eV": -2.1}, "P 3p": {"electrons_per_atom": 4.6, "centre_eV": -1.91, "lower_mark_eV": -4.1, "upper_mark_eV": -0.7}}, "shares_within_0.3_eV_of_the_valence_band_top_percent": {"P 3p": 85, "Ca 3d": 11, "Ga 4p": 1, "the rest": 3}, "shares_within_0.3_eV_of_the_conduction_band_bottom_percent": {"Ca 3d": 37, "Ga 4p": 19, "Ga 4s": 14, "P 3p": 11, "the rest": 19}, "shares_of_the_highest_filled_state_percent": {"P 3p": 89, "Ca 3d": 8, "the rest": 2}, "shares_of_the_lowest_empty_state_percent": {"Ca 3d": 43, "Ga 4p": 21, "Ga 4s": 11, "P 3p": 9, "the rest": 17}}, "ground_state": {"method": "r²SCAN", "program": "our DFT code", "energy_above_hull_meV_per_atom": 0, "magnetic_order": "none"}, "notes_on_the_results": {"notes": ["Part of Ga 4p lies far down, among the s bands, which pull its lower mark down to −9.9 eV, and can pull its centre too, which comes out at −5.02 eV, so neither is given as a value.", "The remaining notes are on the crystal's structure and ground state.", "Learned potentials relaxed some other structures of this formula and put them higher, and DFT didn't calculate them, so one may still be lower.", "At its size, the gap in r²SCAN is typically 20 to 40% too narrow, by our tests, and can be under half the real one."]}, "run_times": {"this_property": ["Our DFT code, r²SCAN single point with density of states, 2 runs (28 atoms, 63 k-points, 350-point k-mesh for the density of states): 64 to 84 s each on 16 vCPUs (AMD EPYC).", "Of these, the runs added for the analysis of the shells (methods run: r²SCAN) used 17 vCPU-minutes.", "Of these, the runs added for the analysis of the band edges (methods run: r²SCAN) used 22 vCPU-minutes.", "A calculation may also rest on runs that weren't added for it."]}}